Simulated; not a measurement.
{"formula": "Cu2WO4", "space_group": "P-1", "property": "relaxed structure and formation energy", "method": {"name": "r²SCAN", "program": "dft", "known_error": "On oxides and halides in our tests, it missed measured formation enthalpies by 0.07 eV per atom and volumes by 1% on average."}, "notes": ["The values with spin–orbit coupling rest on a further run, with no atom moved. All the others leave it out.", "The hull is built from a list of measured and predicted phases of these elements, in the same method. Most of those were relaxed by a learned potential and then loosely by DFT, which in a few left the potential's cell as it was.", "In our tests the cohesive energies of 22 transition metals missed by 0.4 eV per atom on average, and a compound carries its elements' errors in proportion.", "A label such as Cu1 counts that element's sites, in the structure's order.", "The formation energy is relative to fcc Cu, bcc W and O₂ molecules.", "r²SCAN binds monovalent Cu in oxides too weakly against divalent Cu and the metal, by about 0.1 eV for each Cu atom in our test against measurement. So it makes Cu₂O unstable against CuO and Cu, though the real one is stable.", "r²SCAN puts Cu's and Ag's filled d levels too high, so such a compound's gap is typically 0.8 to 1.5 eV too narrow, and can close."], "caution": "Some of these results are doubtful; see the notes after them.", "structure": {"cell": {"a": 5.861, "b": 7.892, "c": 8.141, "alpha": 110.18, "beta": 95.09, "gamma": 92.99}, "sites": [["Cu", "1a", 0, 0, 0], ["Cu", "1b", 0, 0, 0.5], ["Cu", "2i", 0.1282, 0.3615, 0.0479], ["Cu", "2i", 0.1429, 0.2423, 0.3368], ["Cu", "2i", 0.2193, 0.7041, 0.4013], ["W", "2i", 0.3476, 0.6381, 0.7748], ["W", "2i", 0.4913, 0.0719, 0.82], ["O", "2i", 0.1342, 0.6644, 0.6026], ["O", "2i", 0.1391, 0.5417, 0.8756], ["O", "2i", 0.2494, 0.0651, 0.6695], ["O", "2i", 0.28, 0.8217, 0.2473], ["O", "2i", 0.2921, 0.9226, 0.9488], ["O", "2i", 0.4196, 0.287, 0.0085], ["O", "2i", 0.4341, 0.1735, 0.2867], ["O", "2i", 0.4892, 0.4537, 0.6582]], "relaxed_in": "r²SCAN", "before_relaxation": {"source": "a calculated one from the Materials Project", "space_group": "P1", "cell": {"a": 5.946, "b": 8.01, "c": 8.301, "alpha": 110.18, "beta": 96.09, "gamma": 93.26}, "sites": [["Cu", "1a", 0, 0, 0], ["Cu", "1a", 0.0104, 0.8714, 0.2888], ["Cu", "1a", 0.0585, 0.3408, 0.3422], ["Cu", "1a", 0.6222, 0.951, 0.5589], ["Cu", "1a", 0.6981, 0.3874, 0.5965], ["Cu", "1a", 0.7174, 0.2627, 0.8875], ["Cu", "1a", 0.8499, 0.6394, 0.4545], ["Cu", "1a", 0.8594, 0.6332, 0.9466], ["W", "1a", 0.1923, 0.2739, 0.7143], ["W", "1a", 0.3505, 0.7089, 0.7698], ["W", "1a", 0.3667, 0.5556, 0.1228], ["W", "1a", 0.5239, 0.9923, 0.1787], ["O", "1a", 0.1046, 0.7065, 0.6198], ["O", "1a", 0.1367, 0.4474, 0.188], ["O", "1a", 0.148, 0.5536, 0.8919], ["O", "1a", 0.2886, 0.9263, 0.9589], ["O", "1a", 0.297, 0.804, 0.2303], ["O", "1a", 0.3292, 0.0852, 0.5994], ["O", "1a", 0.3934, 0.1811, 0.2971], ["O", "1a", 0.4138, 0.4595, 0.6569], ["O", "1a", 0.4316, 0.3402, 0.9326], ["O", "1a", 0.5681, 0.7076, 0.9988], ["O", "1a", 0.5796, 0.8148, 0.7019], ["O", "1a", 0.6072, 0.5628, 0.2785], ["O", "1a", 0.7358, 0.9613, 0.3533], ["O", "1a", 0.7378, 0.0904, 0.0819], ["O", "1a", 0.9761, 0.2995, 0.5388], ["O", "1a", 0.9804, 0.1717, 0.809]]}}, "values": {"formation_energy_eV_per_atom": -1.488, "energy_above_hull_meV_per_atom": 54, "cohesive_energy_eV_per_atom": 5.36, "band_gap_eV": 1.3, "gap_is_direct": true, "least_direct_gap_eV": 1.3, "density_g_per_cm3": 7.1, "volume_Å3_per_atom": 12.52, "magnetic_order": "none", "formation_energy_with_spin_orbit_eV_per_atom": -1.48, "band_gap_with_spin_orbit_eV": 1.25, "least_direct_gap_with_spin_orbit_eV": 1.25, "dimensions_of_bonding": 3, "is_polar": false, "nearest_neighbours_Å": {"W–O": 1.74, "Cu–O": 1.84}, "neighbours": {"Cu1 and Cu2": "2 O at 1.84 to 1.88 Å (180° apart) and 4 Cu at 2.64 to 2.81 Å", "Cu3": "3 O (1 at 1.84, 1 at 1.85 and 1 at 2.32 Å, the nearest two 170° apart) and 2 Cu at 2.80 and 2.81 Å [CuO₃, with angles of 89, 94 and 170°]", "Cu4": "2 O at 1.85 and 1.86 Å (174° apart) and 3 Cu (1 at 2.77 and 2 at 2.81 Å)", "Cu5": "3 O (1 at 1.85, 1 at 1.87 and 1 at 2.16 Å, the nearest two 160° apart) and 1 Cu at 2.64 Å [CuO₃, with angles of 93, 103 and 160°]", "W1 and W2": "6 O at 1.74 to 2.26 Å [WO₆ octahedron, uneven bonds, angles 71 to 104°]", "O1": "2 Cu at 1.85 and 1.87 Å and 1 W at 1.87 Å", "O2": "1 W at 1.80 Å and 2 Cu at 1.84 and 2.32 Å", "O3 and O4": "1 W at 1.77 to 1.78 Å and 1 Cu at 1.84 to 1.85 Å (W–O–Cu 142 to 166°)", "O5": "1 Cu at 1.88 Å and 3 W (1 at 2.16, 1 at 2.19 and 1 at 2.26 Å)", "O6 and O7": "1 Cu at 1.85 to 1.86 Å and 2 W at 1.92 to 2.13 Å", "O8": "1 W at 1.74 Å and 1 Cu at 2.16 Å (W–O–Cu 155°)"}, "shortest_distances_of_other_pairs_Å": {"Cu–W": 3.22, "W–W": 3.32}, "lowest_mixture_of_other_formulas": [{"formula": "WO3", "space_group": "Pbcn", "share_of_atoms": 0.571, "formation_energy_eV_per_atom": -2.313, "structure_is_from": "the Materials Project"}, {"formula": "CuO", "space_group": "C2/c", "share_of_atoms": 0.286, "formation_energy_eV_per_atom": -0.771, "structure_is_from": "the Materials Project"}, {"formula": "Cu", "share_of_atoms": 0.143}], "energy_above_that_mixture_meV_per_atom": 54}, "measured": ["Measured on Cu2WO4 (P1): band gap 1.97 eV (powder, diffuse reflectance).", "Measured on Cu2WO4 (P1): volume 12.58 Å³/atom (diffraction)."], "notes_on_the_results": {"notes": ["DFT reaches this structure both by itself and after a learned potential has taken the relaxation's first steps. No distortion of lower symmetry was looked for, except any that an order of spins or orbitals brings, so the crystal may be unstable against one.", "The crystal's relaxation began in space group P1 with 28 atoms in the primitive cell, and ended within 0.03 Å of the higher symmetry of space group P-1.", "Learned potentials relaxed some other structures of this formula and put them higher, and DFT didn't calculate them, so one may still be lower.", "No moments survive from a start with parallel spins.", "The band gap is direct, at a point near k = (0.06, 0.5, −0.04). Here k is in the reciprocal axes of the conventional cell."]}, "run_times": {"relaxation_and_ground_state": ["The learned potential PET-MAD, first guess at the structure, which DFT may not use (28 atoms): 15 s on 4 vCPUs (Intel Xeon).", "r²SCAN single point, 2 runs (28 atoms, 36 k-points, spin-polarised): 45 to 49 s each on 16 vCPUs (AMD EPYC).", "r²SCAN single point (28 atoms, 24 k-points): 28 s on 4 vCPUs (AMD EPYC).", "r²SCAN relaxation, 3 runs (28 atoms): from 71 s (120 k-points, 2 steps) to 2.8 min (36 k-points, 12 steps) on 16 vCPUs, summing to 6.4 min.", "r²SCAN single point with band energies, 3 runs (28 atoms, 36 k-points): from 18 s (bands at 37 k-points) to 27 s (bands at 114 k-points) on 16 vCPUs (AMD EPYC), summing to 66 s.", "r²SCAN+SOC single point with band energies (28 atoms, 24 k-points, bands at 14 k-points): 3.8 min on 16 vCPUs (Intel Xeon).", "Together these used 3.5 vCPU-hours."]}}